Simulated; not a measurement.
{"formula": "C10H8Cl2Cu2N2", "space_group": "P2_1/c", "property": "band gap", "method": {"name": "HSE06, without phonons or spin–orbit coupling, but for the values that name the coupling", "program": "dft", "known_error": "In our tests on 80 compounds of Cu or Ag, HSE06 missed the measured gap by 0.35 eV on average, and was usually too narrow."}, "notes": ["HSE06's band edges were sought on its k-mesh, at points where the ground state's bands lie at or near their edges, and where its own levels pointed to a narrower gap. So a place that symmetry doesn't fix is usually taken from those bands, and is only rough.", "Coordinates of k are in the reciprocal axes of the conventional cell.", "The remaining notes are on the crystal's structure and ground state.", "r²SCAN binds monovalent Cu in halides too weakly against divalent Cu and the metal, by 0.3 to 0.5 eV for each Cu atom in our tests against measurement. So it makes the real CuCl, CuBr and CuI unstable, and halides with less Cu too stable."], "values": {"band_gap_eV": 1.93, "gap_type": "indirect", "valence_top_at": "zone-boundary point k = (0, 0.5, 0.5)", "conduction_bottom_at": "zone-boundary point k = (0.5, 0, 0)", "least_direct_gap_eV": 2.23, "least_direct_gap_at": "near k = (0.24, 0, −0.17)", "band_gap_with_spin_orbit_eV": 1.92}, "structure": {"cell": {"a": 3.661, "b": 12.656, "c": 11.197, "beta": 91.35}, "sites": [["N", "4e", 0.1197, 0.2223, 0.472], ["H", "4e", 0.139, 0.7358, 0.193], ["H", "4e", 0.2306, 0.5731, 0.6822], ["H", "4e", 0.2847, 0.0829, 0.1689], ["H", "4e", 0.3591, 0.2261, 0.6404], ["Cu", "4e", 0.2076, 0.0731, 0.4489], ["C", "4e", 0.0228, 0.0575, 0.9946], ["C", "4e", 0.0453, 0.7203, 0.6149], ["C", "4e", 0.0965, 0.6125, 0.6076], ["C", "4e", 0.1862, 0.1181, 0.0861], ["C", "4e", 0.2299, 0.2256, 0.0713], ["Cl", "4e", 0.3137, 0.4995, 0.15]], "relaxed_in": "r²SCAN+rVV10", "starting_structure": "a measured one from the Crystallography Open Database"}, "ground_state": {"method": "r²SCAN+rVV10", "program": "dft", "energy_above_hull_meV_per_atom": 248, "band_gap_eV": 0.87, "magnetic_order": "none"}, "notes_on_the_results": {"notes": ["The gap with spin–orbit coupling is HSE06's, less the 0.01 eV that the coupling takes from the gap in r²SCAN on this structure."]}, "run_times": {"this_property": ["HSE06 single point with band energies (48 atoms, 32 k-points, bands at 1 k-point): 38 s on 32 vCPUs (AMD EPYC).", "r²SCAN single point (48 atoms, 16 k-points): 21 s on 4 vCPUs (AMD EPYC).", "r²SCAN single point (48 atoms, 90 k-points): 16 s on 16 vCPUs (AMD EPYC).", "r²SCAN single point with band energies, 2 runs (48 atoms, 48 k-points): 23 s (bands at 30 k-points) and 36 s (bands at 108 k-points) on 16 vCPUs (AMD EPYC).", "r²SCAN+SOC single point with band energies (48 atoms, 32 k-points, with a search for the band edges over many further k-points): 38 s on 16 vCPUs (AMD EPYC).", "Together these used 52 vCPU-minutes.", "Of these, the runs added for a study of the band edges with spin–orbit coupling (methods run: r²SCAN, r²SCAN+SOC) used 32 vCPU-minutes.", "A calculation may also rest on runs that weren't added for it."]}}